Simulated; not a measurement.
{"formula": "Ti3V2B6", "space_group": "Cmmm", "property": "optical response and colour of a metal", "method": {"name": "r²SCAN", "program": "dft", "known_error": "In our tests on 21 metals, its reflectance near 633 nm missed the measured one by 4 percentage points in the median, but by 19 to 28 in copper, TiN and AuAl₂, and in an earlier test by 38 in VN."}, "notes": ["The spectrum is that of independent particles, without local fields or spin–orbit coupling. The free electrons' damping isn't calculated, but taken as 0.1 eV. The transitions between bands are smeared by 0.1 eV, and their lifetimes, which would smooth peaks and dips, are left out.", "A reflectance is a flat surface's at normal incidence, and the colour is that of its mirror reflection in daylight. They and ε are means over polarisations. The film is free-standing and has that mean ε, and the sunlight is AM1.5G. The sphere is far smaller than the wavelength, and a value for a range is a mean over photon energy.", "The lowest plasmon is taken as the first energy at which ε₁ rises through zero with an ε₂ under 2, or under 5 if that zero is sharp. The strongest peak of energy loss can lie far higher. Over 8 eV ε₁ often grazes zero, so the plasmon can be many eV wide, and another zero could have counted. Its energy hasn't been tested against measurement."], "structure": {"cell": {"a": 3.008, "b": 21.74, "c": 3.162}, "sites": [["Ti", "2a", 0, 0, 0], ["Ti", "4i", 0, 0.3821, 0], ["V", "4j", 0, 0.1966, 0.5], ["B", "4i", 0, 0.2728, 0], ["B", "4j", 0, 0.0833, 0.5], ["B", "4j", 0, 0.4595, 0.5]], "relaxed_in": "r²SCAN", "starting_structure": "a calculated one from the Open Quantum Materials Database"}, "values": {"unscreened_plasma_energy_of_free_electrons_eV": 4.07, "least_unscreened_plasma_energy_over_polarisations_eV": 3.32, "polarisation_of_plasmon_and_onset": "along a", "lowest_plasmon_eV": 22.41, "interband_onset_eV": null, "reflectance_percent": {"450 nm": 50, "550 nm": 49, "633 nm": 49, "650 nm": 50}, "permittivity_at_633_nm": {"ε1": 7.0, "ε2": 20}, "interband_ε2": {"0.5 eV": 27, "0.75 eV": 25, "1 eV": 27, "1.25 eV": 22, "1.5 eV": 21, "2 eV": 20, "3 eV": 18, "5 eV": 9.9}, "colour_CIELAB": {"L*": 76, "a*": 0, "b*": -1, "C*": 1}, "sunlight_absorbed_by_an_opaque_piece_percent": 47, "daylight_through_a_10_nm_film_percent": 22, "width_of_hyperbolic_range_eV": 0.0, "absorption_of_a_small_sphere_in_water_um2_per_um3": {"400 to 700 nm": 11, "700 to 1350 nm": 5.5}, "mean_interband_ε2_from_800_to_2500_nm": 24}, "ground_state": {"method": "r²SCAN", "program": "dft", "energy_above_hull_meV_per_atom": 11, "magnetic_order": "none"}, "notes_on_the_results": {"notes": ["The free electrons' plasma energy is 4.07 eV (4.9 along a, 3.3 along b and 3.8 along c). The plasmon is given for light polarised along a, where the crystal conducts best. That polarisation's ε₁ first rises through zero at 1.19 eV, but with an ε₂ of 18 that is too damped to count as a plasmon. The lowest zero that is sharp, or has little loss, is the plasmon at 22.41 eV.", "For light polarised along a, the ε₂ of the transitions between bands is already over 1 at 0.3 eV, the lowest energy that is looked at, so no onset is given. A clear window, in which it stays under 1 just above the plasmon, is looked for only where the plasmon lies under 5 eV.", "At 633 nm, depending on the polarisation, it reflects 46% along a, 52% along b and 50% along c, a contrast of 5 points by the unrounded values.", "The absorption of a small sphere of it in water has no strong, clear peak between 0.5 and 5 eV, but rises to 52 μm² per μm³ by 5 eV. The sphere's plasmon needs ε₁ near −3.5 and a small ε₂.", "From 3.25 eV to 5.98 eV, ε₁ is negative for one polarisation and positive for another, and that is the widest of several such stretches. But to count as hyperbolic it has to be larger in size than ε₂ in both, and no such range is 0.05 eV wide. Within that stretch it comes nearest at 4.45 eV, where ε is −1.1 + 12i along a, 1.1 + 12i along b and −0.15 + 11i along c."]}, "run_times": {"this_property": ["r²SCAN single point with independent-particle optics (11 atoms, 630 k-points, 315-point k-mesh for the optics, 103 bands, k·p interpolation between the k-points): 49 s on 4 vCPUs (AMD EPYC)."]}}